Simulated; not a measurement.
{"formula": "BiAsTeSe2", "space_group": "R3m", "property": "lattice thermal conductivity", "of": {"temperature_K": 300}, "method": {"name": "the phonons' Boltzmann equation with three-phonon, four-phonon and isotope scattering, and wave-like tunnelling between branches, on forces from r²SCAN+rVV10", "program": "The DFT code, phono3py 4.13 and FourPhonon 1.3, with our own scripts for the force constants", "known_error": "In our test of r²SCAN+rVV10 near 300 K on 14 crystals of layers or chains, and none of molecules, it was typically a factor of 1.4 from the measured value, and mostly too high."}, "notes": ["Bi and As are ordered here on sites with like surroundings, over which a real sample may mix them at random. The conductivity is the ordered model's. Scattering by disorder is left out, so the disordered alloy's may be several times lower, above all where it mixes unlike masses.", "The conductivity is a mean over directions, for the perfect lattice as it is at 0 K, whether or not that survives to this temperature.", "The force constants were fitted to the forces in 166 randomly displaced supercells, with Born charges found by perturbation theory with r²SCAN.", "Across weak bonds the value is the least sure: in three layered crystals, other random supercells moved it by 11 to 24%, and the ratio of the best direction to the worst by up to 37%.", "The strongest bonds set the cubic forces' share, which says little of a loosely held atom.", "The carriers' medians are weighted by the heat that each mode carries, and that of the free path needn't be the product of the other two. These medians follow whichever modes still carry the heat, so more scattering can raise them.", "The carriers' speed along a direction is only its part that way, and the figures that name no direction are of the mean.", "Branches are counted from the lowest at each wavevector.", "The phonons' mesh has 2,601 wavevectors, and a listed mode's share of the heat is that of all its equivalent wavevectors together. The modes nearest Γ also stand for the longer waves that the mesh misses, so their shares, and those of the lowest frequencies, depend on the mesh.", "Tunnelling between branches is in the conductivity, and is left out of the shares of the heat and of the medians.", "An element's sites are numbered in the order in which the structure lists them.", "Wavevectors q are in the reciprocal axes of the conventional cell.", "The vibrations are calculated without spin–orbit coupling, which can shift them with such heavy atoms.", "The remaining notes are on the crystal's structure and ground state.", "The ground state's two gaps alone don't show whether spin–orbit coupling has inverted the bands.", "Without spin–orbit coupling, the gap in r²SCAN+rVV10 of a compound of Pb, Bi or Po can be far wider than the real one, as it is in PbTe and Bi₂Te₃.", "With spin–orbit coupling a gap in r²SCAN+rVV10 is usually too narrow, unless the bands are inverted, so it needn't be nearer the real one than the gap without."], "caution": "Some of these results are doubtful; see the notes after them.", "values": {"conductivity_W_per_m_K": 1.4, "conductivity_by_axis_W_per_m_K": {"a": 1.8, "b": 1.8, "c": 0.63}, "isotopically_pure_conductivity_W_per_m_K": 1.4, "conductivity_in_100_nm_grains_W_per_m_K": 1.1, "conductivity_by_axis_within_one_100_nm_grain_W_per_m_K": {"a": 1.5, "b": 1.5, "c": 0.35}, "frequency_below_which_heat_is_carried_in_100_nm_grains_cm-1": {"50%": 37, "90%": 113}, "percent_of_heat_by_the_lowest_three_branches_in_100_nm_grains": 68, "lattice_thermal_diffusivity_mm2_per_s": 0.98, "isochoric_heat_capacity_MJ_per_m3_K": 1.46, "heat_carriers": {"median_free_path_nm": 23, "median_speed_km_per_s": 1.6, "median_lifetime_ps": 13, "percent_of_heat_capacity_that_carries_half_the_heat": 1.0}, "heat_carriers_along_the_best_direction": {"median_speed_km_per_s": 1.3, "median_lifetime_ps": 10, "percent_of_heat_capacity_that_carries_half_the_heat": 1.0}, "heat_carriers_along_the_worst_direction": {"median_speed_km_per_s": 1.2, "median_lifetime_ps": 66, "percent_of_heat_capacity_that_carries_half_the_heat": 0.05}, "frequency_below_which_heat_is_carried_cm-1": {"50%": 30, "90%": 107}, "percent_of_heat_by_frequency_cm-1": {"0 to 20": 28, "20 to 40": 38, "40 to 60": 12, "60 to 80": 6, "80 to 100": 5, "100 to 120": 5, "120 to 140": 1, "140 to 160": 2, "over 160": 3}, "percent_of_heat_by_branch": {"1": 25, "2": 25, "3": 26, "4": 3, "5": 4, "6": 3, "7 to 15": 15}, "modes_that_carry_the_most_heat": [{"branch": 3, "at": "q = (1/17, 0, 0)", "equivalent_wavevectors": 6, "frequency_cm-1": 20, "speed_km_per_s": 3.5, "lifetime_ps": 23, "percent_of_heat": 3.2}, {"branch": 1, "at": "q = (1/17, 0, 0)", "equivalent_wavevectors": 6, "frequency_cm-1": 9, "speed_km_per_s": 1.8, "lifetime_ps": 81, "percent_of_heat": 3.1}, {"branch": 3, "at": "q = (0, 0, 1/3)", "equivalent_wavevectors": 2, "frequency_cm-1": 9, "speed_km_per_s": 2.4, "lifetime_ps": 210, "percent_of_heat": 3.0}, {"branch": 2, "at": "q = (0, 1/17, 1/3)", "equivalent_wavevectors": 6, "frequency_cm-1": 11, "speed_km_per_s": 1.6, "lifetime_ps": 110, "percent_of_heat": 2.7}, {"branch": 3, "at": "q = (1/17, 0, 1/3)", "equivalent_wavevectors": 6, "frequency_cm-1": 20, "speed_km_per_s": 3.1, "lifetime_ps": 27, "percent_of_heat": 2.4}, {"branch": 2, "at": "q = (1/17, 0, 0)", "equivalent_wavevectors": 6, "frequency_cm-1": 12, "speed_km_per_s": 2.1, "lifetime_ps": 44, "percent_of_heat": 2.2}, {"branch": 1, "at": "q = (0, 1/17, 1/3)", "equivalent_wavevectors": 6, "frequency_cm-1": 11, "speed_km_per_s": 1.8, "lifetime_ps": 66, "percent_of_heat": 1.9}, {"branch": 1, "at": "q = (1/17, 0, 1/3)", "equivalent_wavevectors": 6, "frequency_cm-1": 13, "speed_km_per_s": 1.9, "lifetime_ps": 57, "percent_of_heat": 1.9}], "heat_capacity_weighted_anharmonic_linewidth_percent_of_frequency": 5.7, "cubic_forces_at_classical_thermal_displacements_percent_of_harmonic": 19, "four_phonon_percent_of_heat_carrying_phonons_scattering": 8, "tunnelling_percent_of_conductivity": 15}, "structure": {"cell": {"a": 4.049, "c": 29.335}, "sites": [["Bi", "3a", 0, 0, 0], ["As", "3a", 0, 0, 0.21], ["Te", "3a", 0, 0, 0.8235], ["Se", "3a", 0, 0, 0.3888], ["Se", "3a", 0, 0, 0.601]], "relaxed_in": "r²SCAN+rVV10", "starting_structure": "a calculated one, made by putting other elements into a structure from the Materials Project or the Crystallography Open Database and relaxing it with the learned potential PET-OMat"}, "ground_state": {"method": "r²SCAN+rVV10", "program": "dft", "energy_above_hull_meV_per_atom": 10, "magnetic_order": "none"}, "notes_on_the_results": {"notes": ["The conductivity would be 8% higher without four-phonon scattering, and 1% lower in the relaxation-time approximation.", "Our own correction for the longest sound waves, which phono3py's mesh samples poorly, gives 9% of the conductivity.", "The grains' walls are taken to scatter every phonon. The conductivity in grains includes 0.21 W/(m K) of tunnelling, which was calculated again with the walls' scattering added to the modes' widths. The values by axis within one grain include tunnelling.", "Tunnelling isn't calculated again for the mean values without four-phonon scattering and with one isotope of each element, but is held at 0.22 W/(m K).", "By the fitted force constants, the lowest optical mode at Γ is 44 cm⁻¹, moving the atoms mostly perpendicular to c, with 35% of its kinetic energy on As, 29% on Bi and 26% on Te; and the lowest mode of the waves that double the cell, at q = (0, 0, 3/2), is 16 cm⁻¹, moving the atoms mostly perpendicular to c, with 39% of its kinetic energy on Bi, 21% on Te, 20% on Se (10% on Se2 and 10% on Se1) and 19% on As. Under 40 cm⁻¹ the fit can be off by tens of cm⁻¹, and can hide a weak instability. A mode can be low because its atoms are heavy, so these shares needn't show which atom is held most loosely.", "At 300 K its phonons are strongly damped. Heat then also shifts their frequencies, which is left out, and can change the value by a third or more.", "A separate calculation of its harmonic spectrum, by frozen waves, found no imaginary mode at its own wavevectors."]}, "run_times": {"this_property": ["Drawing of randomly displaced supercells: 1 s on 4 vCPUs (AMD EPYC).", "r²SCAN+rVV10 single point, 170 runs: from 11 s (20 atoms, 3×3×3 k-mesh) to 56 s (30 atoms, 72 k-points) on 16 vCPUs (AMD EPYC), summing to 64 min.", "r²SCAN DFPT permittivity and Born charges with their ground state (5 atoms, 338 k-points, further k-points of its own for the field's response): 35 s on 16 vCPUs (AMD EPYC).", "phono3py and FourPhonon, phonon Boltzmann transport with three-phonon scattering and randomly sampled four-phonon processes, after a fit of force constants to given forces (5 atoms, 2,601 three-phonon q-points): 3.3 min on 16 vCPUs (Intel Xeon).", "Together these used 18 vCPU-hours."]}}